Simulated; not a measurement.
{"film": "Ru", "face": "Ru(0001)", "precursor": "[RuCl2(CO)3]2", "co_reactants": ["N2O"], "about": "A calculated cycle of thermal atomic layer deposition (ALD), in growth on one face of the film itself, so it says nothing of nucleation on another material. Its values are calculated, and use a measurement only where they say so. The precursor and the process may never have been tried, and volatility wasn't calculated. * marks an adsorbed species, (g) a gas and (s) a solid. Formulas show which atoms are joined, and no multiple bonds.", "caveat": "In rev-vdW-DF2's tests of this slab with Cl, CO and an adatom, a finer k-mesh than the energies' moved an energy of adsorption by up to 0.01 eV (0.5%), a wider cell (where the site was the same) by 0.01 eV (0.6%), and more held layers by 0.07 eV (3.3%), where the percentages are of those energies' mean size.", "series": ["Thermal ALD on Ru(0001) with N2O, in which the metal's precursor changes", "Thermal ALD on Ru(0001) from [RuCl2(CO)3]2, in which the co-reactant changes", "Thermal ALD from [RuCl2(CO)3]2 and N2O, in which the film or its face changes"], "conditions": "[RuCl2(CO)3]2 at 10 Pa for 2 s, then N2O at 100 Pa for 10 s, each followed by 5 s in vacuum. Single RuCl2(CO)3 units are in equilibrium with larger molecules, which are taken to land as such units with no barrier.", "method": {"slab": "The slab was cut from the crystal at rev-vdW-DF2's lattice (a = 2.711, c = 4.276 Å), and is 6.4 Å thick, with its lowest 50% of atoms held.", "dft": "Plane-wave PAW DFT in our DFT code. Each adsorbed fragment and each step was calculated alone on a slab about 11 to 14 Å wide. Learned potentials proposed poses and paths, and rev-vdW-DF2 gave the structures and the adsorbates' harmonic vibrations. r²SCAN+rVV10, optB88-vdW and RPBE are single points on those. optB88-vdW is close kin to rev-vdW-DF2, so their agreement shows little. RPBE has no dispersion, and can leave a molecule unbound on those structures, which acts as a false barrier to its landing, so its kinetics means little for bulky precursors.", "network": "The steps were listed by rule: the loss of each ligand, the scissions of small fragments, chosen transfers of H and of ligands, and the ways to volatile products. A step outside that list may be faster. A metal complex or silane that any of our cycles doses is taken only in the pose in which it lands, even where a step makes it on the face. Some have a form that is lower by 0.2 to about 2 eV, so such a step can be far too slow. No step here joins C* to C2*, which can matter. ", "rates": "Harmonic transition-state theory, on the adsorbates' own modes less a saddle's lowest, with those under 50 cm⁻¹ raised to that, and ideal gases with their full entropy. There's no tunnelling, and equivalent paths count once. Diffusion and a molecule's landing in its adsorbed state are assumed to have no barrier. An atom joins or leaves a solid, with no barrier, as a bare adatom. On a flat face a lone one usually lies well above the solid, so the last ligand may leave more easily at a real step or island. A metal atom can also do so with one of the face's O, as at a kink, and in a further run with one halogen. Either can give etching, which may or may not be real. Where DFT's layers of a compound film's own elements, or of Al or Zn, gather into islands, atoms also pass straight between those and the solids, which can speed etching as well as growth, though a step's values are a lone adatom's. Other atoms first have to leave theirs.", "simulation": "Our own mean-field rate equations, with 15 sites a nm² and nothing fitted to measurements, ran from the clean face for up to 100 cycles. Residues can go on building up for thousands, so even a growth that isn't marked as still changing may later fall, or stop. By-products never return, one with a metal, Si or B but no C or H leaves no faster than its vapour pressure in that functional allows (where it isn't also a reactant, and the calculated solids and 100 Pa of O2 can make it up; RPBE's is often many powers of ten above the others', and can give false etching), and the face keeps its structure. In a cycle, residues stay on top and block the face, and a solid that their chemical potentials favour is only noted. The precursor was also run by itself, on the steps that all its cycles on this face share, and once more with its metal's carbides, nitrides, oxides and phosphides free to grow and one atomic layer of the film within reach. Any carbon of its own can also become graphite, with no barrier, in a third such run, and in no other. In those three its own O, and its N except on a nitride, are crowded as its other fragments are. No other solid has a surface of its own, so the model can miss the growth of an oxide that ends a real window. The cycles ended sooner only where they repeated exactly, or were very slow to integrate. Any others are marked as still changing if their deposit varied by over 5% plus 0.005 atoms a nm² in the last 30, unless they swing. A swing's mean can depend on the time steps. Bare foreign adatoms that are under 1e-20 a site name no solid, unless the face also holds islands of them, or bare carbon chains. A gas whose solids weren't calculated is assumed to have another halide's vapour pressure: RuCl3 takes RuI3's. In rev-vdW-DF2 at 300 °C, 37 pairs of one metal's like chlorides, bromides and iodides, of which at least one was under 100 Pa, differed by a mean 0.8 powers of ten (6% of the free energy of vaporisation), and Mo's and Rh's fluorides by up to 4.", "crowding": "A fragment's binding weakens as in DFT's layers of it, or of one with the same two or more atoms other than H, and steeply beyond the densest, which a small cell can make too sharp for a large ligand. Any other, and NH3, is raised by the layer's spreading pressure times its van der Waals footprint, and if it's volatile by at most its binding. Any attraction in DFT's layers is left out, unless single atoms gather into islands. A gas with a calculated vapour pressure counts as volatile above 1e-4 Pa, a sharp switch that can itself start or stop the growth. Only this cycle's own layers lend their curves, so another cycle on this face may crowd the same fragment differently. A molecule that may lie on top of the layer takes almost no room, so one that evaporates slowly can pile up past a layer. A metal complex's saddle is raised as its reactants are, and any other by the mean of its two sides. There are no hydrogen bonds between unlike species, so NH3 and H2O are hindered too much. In 5678 of our rev-vdW-DF2 calculations of a fragment or a saddle in a layer of another, made after this rule was chosen, the mean rise was 0.52 eV, and 0.80 eV by this rule, whose mean error was 0.50 eV (77% of the rises' mean size). 40% of those layers were of O, CO, Cl or F, and 75% on pure metals. A full layer can jam, since a step's products need their whole size in it, which can give a false lack of growth. Growth can be very sensitive to those sizes: making one residue 7% smaller cut one cycle's a hundredfold, and giving fragments that differ only in H their own sizes, in place of one, moved some onsets by over 200 K, in several functionals alike. The model also assumes that H crowds only H, that bare metal atoms crowd only each other, that a co-reactant's own O, N, halogen, Si, B, Al or Zn species crowd only each other (but for O beside a halide or oxide precursor), and that all the rest crowd each other. In DFT's layers those groups do crowd each other. The assumption stands in for a real layer's defects and for reactions on top of it, so the groups' amounts can add up to more than a real face holds. One further run has a single group."}, "checks_against_measurements": ["This model missed our pass mark against published processes (70% of each outcome right, and temperatures within 50 K, better than guessing their median and 75% in order). So did an earlier version, whose cases guided its changes. It ran at its own doses, on flat faces, and is fitted to no case, but wasn't built blind to any. Growth counted, self-limited or not, at any temperature that the paper tried, unless one foreign solid stayed favoured. The figures are rev-vdW-DF2's. Its new cases are too few for a pass. Of 6 processes that grew the metal, it grew it in 3, but all of those are just old cases with one more dose. In 6 that grew an oxide or a nitride, it grew no metal, but nothing else either. For 7 precursors, its temperatures of decomposition were a mean 219 K from the published ones (42% of the absolute temperature; +162 K with its sign), or 120 K (23%; +40 K) if their carbon can become graphite, against 85 K for guessing their median. Many of the published ones are only upper bounds, and one is disputed. On the old cases, which are no test of the changes, it grew the metal in 19 of the 24 that did (RPBE in 4, and rev-vdW-DF2 in 2 if every adsorbate crowds every other), and wrongly in 3 of the 11 that didn't. It was off by 78 K (16%; +58 K) in 18 lowest reported temperatures of growth, against 47 K for guessing, and by 267 K (50%; +255 K) in 8 of decomposition, or 126 K (24%; +37 K) with graphite, against 86 K. Temperatures outside 50 to 650 °C count as those ends, and without graphite 9 of the 15 precursors didn't decompose below 650 °C. Most of the processes that grew the metal burn the ligands of Ru, Rh or Ir, and none confirms the model's growth from a chloride, or of a silicide or an aluminide.", "Against the tabulated enthalpies of 26 whole reactions of 12 precursors (halides, carbonyls and RuO₄), for each molecule of precursor, the mean absolute error was 1.57 eV (47% of the mean size) in rev-vdW-DF2, 1.59 (47%) in r²SCAN+rVV10, 1.94 (57%) in optB88-vdW and 1.76 (52%) in RPBE. Every one was too far uphill in every method, so the methods' spread doesn't show this error. VASP repeated three of them in all but RPBE, and was a further 0.05 to 0.36 eV uphill (2% to 13% of the error). In rev-vdW-DF2, 93 differences between them of over 0.3 eV (5.1 on average) were 15% off, and 95% had the right sign. So rev-vdW-DF2 missed our pass mark (0.5 eV and 15%). For 3 that burn two precursors' ligands, the mean absolute error was 5.53 eV (8.9% of the mean size) in rev-vdW-DF2, 4.46 (7.1%) in r²SCAN+rVV10, 5.67 (9.1%) in optB88-vdW and 4.88 (7.8%) in RPBE. So rev-vdW-DF2 missed our pass mark (the same).", "Against 15 barriers of small molecules on Ru, Rh, Ir and NiAl, derived from measurements (three are those of functionals that match molecular beams, one of them RPBE), the mean absolute error was 0.41 eV (46% of the mean size) in rev-vdW-DF2, 0.50 (55%) in r²SCAN+rVV10, 0.35 (39%) in optB88-vdW and 0.16 (18%) in RPBE. On average rev-vdW-DF2 put the 7 from the gas 0.56 eV (77%) too low, the 5 splittings on the surface 0.29 eV (31%) too low and the 3 recombinations 0.28 eV (22%) too high. In rev-vdW-DF2, 29 differences between them of over 0.2 eV (0.87 on average) were 58% off, and 86% had the right sign. So rev-vdW-DF2 missed our pass mark (0.2 eV and 25%, with differences under 50% off and 85% right in sign). RPBE met it. Trends between faces are barely tested. No measured case had a halogen, a precursor or a large ligand, or was on Mo or a silicide.", "Against 9 binding energies of H, O and small molecules on Ru, Rh and Ir, derived from measurements, the mean absolute error was 0.33 eV (29% of the mean size) in rev-vdW-DF2, 0.49 (43%) in r²SCAN+rVV10, 0.33 (29%) in optB88-vdW and 0.29 (25%) in RPBE. In rev-vdW-DF2, all of them were too strong. RPBE's error is mostly that of NH₃ and two alkanes, which it binds too weakly or not at all. In rev-vdW-DF2, 7 differences between them of over 0.2 eV (0.61 on average) were 25% off, and 100% had the right sign. So rev-vdW-DF2 missed our pass mark (0.2 eV and 25%, with differences under 50% off and 85% right in sign). Trends between faces are barely tested. No measured case had a halogen, a precursor or a large ligand, or was on Mo or a compound."], "this_network": {"fragments": 31, "steps": {"with a saddle": 31, "with no saddle on their lowest proposed path": 2, "with an estimated top": 1, "dropped, since a fragment of theirs falls apart by itself": 1}, "layers": 8}, "how_steps_are_given": "Each functional's list is the reaction energy and the barrier (electronic, in eV), and log10 of the rate constant per second at 200, 300 and 400 °C. All are for the bare face, and count from reactants that lie apart, so crowding changes them. A rate is the constant times each reactant's coverage, and a landing's is for one site at its dose's pressure. The bonds and the prefactor are rev-vdW-DF2's, and the prefactor goes with the electronic barrier at 300 °C. The lists of fastest steps rank only scissions, chosen transfers and desorption, and not additions or most other reverse steps, which may be faster.", "cycle": {"simulation": "rev-vdW-DF2's at 400 °C", "outcome": "no growth of Ru, with solid RuO2 favoured", "route": "A closed route for one unit of film, which doesn't run at any useful rate. It's pieced together from the commonest steps in any of that simulation's cycles, with a preference for taking up a co-reactant and for ordinary by-products.", "net": {"reaction": "RuCl2(CO)3(g) + 3 N2O(g) → Ru(s) + 3 CO2(g) + Cl2(g) + 3 N2(g)", "electronic energy, and free energy at 200, 300 and 400 °C with each gas at 1 bar, in eV": {"rev-vdW-DF2": [-6.46, -8.32, -8.68, -9.04], "r²SCAN+rVV10": [-6.58, -8.43, -8.79, -9.15], "optB88-vdW": [-6.56, -8.42, -8.78, -9.13], "RPBE": [-6.5, -8.35, -8.71, -9.07]}, "agreement": "The functionals agree on the sign at 300 °C, where they differ by up to 0.11 eV, or 1% of its mean size.", "by_other_methods": {"about": "Enthalpy at 298 K, partly from measurement. The gases and the solid's free atoms are in each method, in Gaussians, with rev-vdW-DF2's vibrations. The atoms condense by their elements' measured enthalpies of sublimation (CRC Handbook, 2000), and a compound forms from its elements in rev-vdW-DF2. It has no spin–orbit coupling, whose lowering of a heavy atom would put deposition further downhill. No rate or simulation uses it. Against the tabulated enthalpies of 12 reductions of gaseous halides and oxides by H₂, the mean absolute error was 0.46 eV (20% of the mean size) in ωB97M-V, 0.55 (23%) in ωB97M(2) and 0.35 (15%) in CCSD(T). So ωB97M-V missed our pass mark (0.5 eV and 15%). On the 26 reactions by which the slabs' methods were checked, the mean absolute error was 0.72 eV (21% of the mean size) in ωB97M-V, 0.85 (25%) in ωB97M(2) and 0.32 (9.4%) in CCSD(T). On the 3 that burn ligands, the mean absolute error was 1.68 eV (2.7% of the mean size) in ωB97M-V, 1.68 (2.7%) in ωB97M(2) and 0.32 (2.1%) in CCSD(T) (on the 1 that gave a value). No scored case had Rh or Ir.", "enthalpy_at_25_°C_eV": {"CCSD(T)": -8.45, "ωB97M-V": -8.92, "ωB97M(2)": -8.08}}}, "doses": [{"dose": "[RuCl2(CO)3]2", "sum": "RuCl2(CO)3(g) + 3 O* → Ru(s) + 3 CO2(g) + Cl2(g)", "steps": [{"step": "RuCl2(CO)3(g) → RuCl2(CO)3*", "rev-vdW-DF2": [-4.84, 0.0, 1.3, 2.9, 3.6], "r²SCAN+rVV10": [-5.38, 0.0, 0.2, 2.0, 3.1], "optB88-vdW": [-4.75, 0.0, 0.9, 2.5, 3.5], "RPBE": [-2.7, 0.0, 3.7, 3.7, 3.6]}, {"step": "RuCl2(CO)3* → RuCl2(CO)2* + CO*", "note": "In DFT further bonds parted beyond its top.", "rev-vdW-DF2": [-0.64, 0.2, 10.5, 10.9, 11.1], "r²SCAN+rVV10": [-0.75, 0.15, 11.0, 11.3, 11.5], "optB88-vdW": [-0.64, 0.2, 10.5, 10.9, 11.1], "RPBE": [-0.65, 0.19, 10.6, 11.0, 11.2], "bonds_at_the_saddle": "Ru–C 3.13 Å", "log10_prefactor": 12.7}, {"step": "RuCl2(CO)2* → RuCl2(CO)* + CO*", "rev-vdW-DF2": [0.32, 0.51, 8.2, 9.2, 9.8], "r²SCAN+rVV10": [0.33, 0.54, 7.9, 8.9, 9.6], "optB88-vdW": [0.36, 0.52, 8.2, 9.1, 9.8], "RPBE": [0.26, 0.52, 8.1, 9.1, 9.7], "bonds_at_the_saddle": "Ru–C 3.18 Å", "log10_prefactor": 13.7}, {"step": "RuCl2(CO)* → RuCl2* + CO*", "rev-vdW-DF2": [-0.4, 0.15, 11.1, 11.4, 11.7], "r²SCAN+rVV10": [-0.45, 0.12, 11.4, 11.7, 11.9], "optB88-vdW": [-0.48, 0.1, 11.7, 11.9, 12.1], "RPBE": [-0.68, 0.0, 12.7, 12.7, 12.8], "bonds_at_the_saddle": "Ru–C 2.41 Å", "log10_prefactor": 12.7}, {"step": "RuCl2* → RuCl* + Cl*", "rev-vdW-DF2": [-0.32, 0.3, 9.5, 10.0, 10.4], "r²SCAN+rVV10": [-0.29, 0.32, 9.3, 9.9, 10.3], "optB88-vdW": [-0.29, 0.33, 9.2, 9.8, 10.2], "RPBE": [-0.48, 0.38, 8.6, 9.3, 9.8], "bonds_at_the_saddle": "Ru–Cl 3.02 Å", "log10_prefactor": 12.7}, {"step": "RuCl* → Ru* + Cl*", "rev-vdW-DF2": [-0.14, 0.43, 7.8, 8.6, 9.1], "r²SCAN+rVV10": [-0.18, 0.39, 8.2, 8.9, 9.4], "optB88-vdW": [-0.07, 0.47, 7.3, 8.2, 8.8], "RPBE": [0.21, 0.77, 4.1, 5.5, 6.5], "bonds_at_the_saddle": "Ru–Cl 2.69 Å", "log10_prefactor": 12.3}, {"step": "CO* + O* → CO2*", "times": "3", "rev-vdW-DF2": [1.39, 1.67, -4.9, -1.8, 0.4], "r²SCAN+rVV10": [1.45, 1.85, -6.7, -3.3, -0.9], "optB88-vdW": [1.46, 1.68, -5.0, -1.9, 0.3], "RPBE": [1.5, 1.68, -4.9, -1.8, 0.3], "bonds_at_the_saddle": "O–C 1.69 Å", "log10_prefactor": 12.9}, {"step": "CO2* → CO2(g)", "times": "3", "rev-vdW-DF2": [0.5, 0.5, 10.9, 11.8, 12.4], "r²SCAN+rVV10": [0.74, 0.74, 8.3, 9.7, 10.6], "optB88-vdW": [0.45, 0.45, 11.4, 12.2, 12.8], "RPBE": [-0.37, 0.0, 13.0, 13.1, 13.1], "log10_prefactor": 16.2}, {"step": "2 Cl* → Cl2(g)", "note": "No minimum was found for Cl2*, whose pieces stand for it.", "rev-vdW-DF2": [5.22, 5.22, -38.9, -29.4, -22.7], "r²SCAN+rVV10": [5.78, 5.78, -44.9, -34.3, -26.9], "optB88-vdW": [5.14, 5.14, -38.1, -28.7, -22.1], "RPBE": [4.19, 4.19, -28.0, -20.4, -15.0], "log10_prefactor": 16.5}, {"step": "Ru* → Ru(s)", "reaction_energy_eV": {"rev-vdW-DF2": -1.34, "r²SCAN+rVV10": -1.37, "optB88-vdW": -1.26, "RPBE": -1.24}}]}, {"dose": "N2O", "sum": "3 N2O(g) → 3 N2(g) + 3 O*", "steps": [{"step": "N2O(g) → N2O*", "times": "3", "rev-vdW-DF2": [-1.25, 0.0, 5.1, 5.0, 5.0], "r²SCAN+rVV10": [-1.47, 0.0, 5.1, 5.0, 5.0], "optB88-vdW": [-1.22, 0.0, 5.1, 5.0, 5.0], "RPBE": [-0.2, 0.0, 3.6, 3.3, 3.1]}, {"step": "N2O* → N2* + O*", "times": "3", "rev-vdW-DF2": [-2.83, 0.04, 12.1, 12.2, 12.2], "r²SCAN+rVV10": [-2.99, 0.02, 12.3, 12.3, 12.4], "optB88-vdW": [-2.95, 0.04, 12.1, 12.2, 12.2], "RPBE": [-3.04, 0.08, 11.7, 11.9, 12.0], "bonds_at_the_saddle": "N–O 1.43 Å", "log10_prefactor": 12.6}, {"step": "N2* → N2(g)", "times": "3", "rev-vdW-DF2": [0.74, 0.74, 8.0, 9.2, 10.1], "r²SCAN+rVV10": [0.84, 0.84, 7.0, 8.4, 9.3], "optB88-vdW": [0.73, 0.73, 8.1, 9.3, 10.2], "RPBE": [0.31, 0.31, 12.6, 13.0, 13.1], "log10_prefactor": 15.8}]}]}, "competing_reactions": {"fastest_steps_of_each_reactant_and_ligand": {"RuCl2(CO)3*": [{"step": "RuCl2(CO)3* → RuCl(CO)3* + Cl*", "note": "In DFT further bonds parted beyond its top.", "rev-vdW-DF2": [-0.9, 0.03, 12.0, 12.1, 12.1], "r²SCAN+rVV10": [-1.03, 0.02, 12.1, 12.1, 12.1], "optB88-vdW": [-0.8, 0.03, 12.0, 12.0, 12.1], "RPBE": [-0.64, 0.01, 12.2, 12.2, 12.2], "bonds_at_the_saddle": "Ru–Cl 3.18 Å", "log10_prefactor": 12.3}, {"step": "RuCl2(CO)3* → RuCl2(CO)2* + CO*", "values": "as above"}, {"step": "RuCl2(CO)3* + O* → RuCl2(CO)2* + CO2*", "note": "Its top is the highest of several saddles. In DFT further bonds parted beyond its top.", "rev-vdW-DF2": [0.75, 1.67, -5.6, -2.5, -0.3], "r²SCAN+rVV10": [0.71, 1.7, -6.0, -2.8, -0.6], "optB88-vdW": [0.82, 1.72, -6.1, -2.9, -0.7], "RPBE": [0.84, 1.81, -7.1, -3.7, -1.4], "bonds_at_the_saddle": "Ru–C 2.45 Å, C–O 1.33 Å", "log10_prefactor": 12.2}, {"step": "RuCl2(CO)3* → RuCl2(CO)3(g)", "rev-vdW-DF2": [4.84, 4.84, -33.4, -24.5, -18.3], "r²SCAN+rVV10": [5.38, 5.38, -39.2, -29.3, -22.4], "optB88-vdW": [4.75, 4.75, -32.5, -23.7, -17.6], "RPBE": [2.7, 2.7, -10.6, -5.7, -2.3], "log10_prefactor": 18.0}], "N2O*": [{"step": "N2O* → NO* + N*", "rev-vdW-DF2": [-2.16, 0.07, 12.2, 12.3, 12.4], "r²SCAN+rVV10": [-2.24, 0.1, 11.9, 12.1, 12.2], "optB88-vdW": [-2.15, 0.07, 12.2, 12.4, 12.4], "RPBE": [-2.19, 0.05, 12.4, 12.5, 12.5], "bonds_at_the_saddle": "N–N 1.62 Å", "log10_prefactor": 12.9}, {"step": "N2O* → N2* + O*", "values": "as above"}, {"step": "N2O* → N2O(g)", "rev-vdW-DF2": [1.25, 1.25, 3.3, 5.6, 7.2], "r²SCAN+rVV10": [1.47, 1.47, 1.0, 3.7, 5.6], "optB88-vdW": [1.22, 1.22, 3.7, 5.9, 7.5], "RPBE": [0.2, 0.2, 13.0, 13.1, 13.1], "log10_prefactor": 16.6}], "CO*": [{"step": "CO* → CO(g)", "rev-vdW-DF2": [2.03, 2.03, -5.3, -1.7, 0.8], "r²SCAN+rVV10": [2.22, 2.22, -7.3, -3.4, -0.6], "optB88-vdW": [1.99, 1.99, -4.8, -1.3, 1.1], "RPBE": [1.65, 1.65, -1.2, 1.7, 3.7], "log10_prefactor": 16.2}, {"step": "CO* → C* + O*", "rev-vdW-DF2": [-0.25, 2.03, -8.7, -5.1, -2.5], "r²SCAN+rVV10": [-0.44, 2.07, -9.1, -5.4, -2.8], "optB88-vdW": [-0.18, 2.13, -9.8, -5.9, -3.2], "RPBE": [0.21, 2.42, -12.9, -8.5, -5.4], "bonds_at_the_saddle": "C–O 1.77 Å", "log10_prefactor": 12.8}]}, "the_precursor_alone": {"about": "One dose and purge of the precursor on the clean face at 400 °C, in rev-vdW-DF2's simulation.", "gases_given_off_less_taken_up_per_nm2": {"CO(g)": 67, "RuCl2(CO)3(g)": -22, "Cl2(g)": 18, "[RuCl2(CO)3]2(g)": -0.29, "RuCl3(g)": 0.028}, "left_on_each_nm2": {"Cl*": 7.8}, "doubt": "For its gases to leave at 400 °C, the model's crowding has to weaken their binding: Cl2's by at least 2.9 eV. On a real face they may stay, or react in another way.", "one_of_its_routes": "RuCl2(CO)3(g) → Ru(s) + Cl2(g) + 3 CO(g)", "steps": [{"step": "RuCl2(CO)3(g) → RuCl2(CO)3*", "values": "as above"}, {"step": "RuCl2(CO)3* → RuCl2(CO)2* + CO*", "values": "as above"}, {"step": "RuCl2(CO)2* → RuCl2(CO)* + CO*", "values": "as above"}, {"step": "RuCl2(CO)* → RuCl2* + CO*", "values": "as above"}, {"step": "RuCl2* → RuCl* + Cl*", "values": "as above"}, {"step": "RuCl* → Ru* + Cl*", "values": "as above"}, {"step": "CO* → CO(g)", "times": "3", "values": "as above"}, {"step": "2 Cl* → Cl2(g)", "values": "as above"}, {"step": "Ru* → Ru(s)", "values": "as above"}]}, "by_thermodynamics": {"about": "Each reactant's most favourable overall reaction by itself or with the film, whatever its rate, among the calculated solids and this network's gases, by rev-vdW-DF2's free energy at 300 °C.", "[RuCl2(CO)3]2": {"reaction": "[RuCl2(CO)3]2(g) → 2 Ru(s) + 3 C(s) + 3 CO2(g) + 2 Cl2(g)", "electronic energy, and free energy at 200, 300 and 400 °C with each gas at 1 bar, in eV": {"rev-vdW-DF2": [2.17, -0.09, -0.54, -0.97], "r²SCAN+rVV10": [2.83, 0.57, 0.13, -0.3], "optB88-vdW": [2.59, 0.33, -0.11, -0.54], "RPBE": [2.49, 0.23, -0.21, -0.65]}, "agreement": "The functionals disagree on the sign at 300 °C, where they differ by up to 0.67 eV, or 271% of its mean size."}, "N2O": {"reaction": "1/2 Ru(s) + N2O(g) → 1/2 RuO2(s) + N2(g)", "electronic energy, and free energy at 200, 300 and 400 °C with each gas at 1 bar, in eV": {"rev-vdW-DF2": [-2.04, -1.99, -1.97, -1.95], "r²SCAN+rVV10": [-2.28, -2.23, -2.21, -2.2], "optB88-vdW": [-2.26, -2.21, -2.19, -2.17], "RPBE": [-1.65, -1.6, -1.58, -1.56]}, "agreement": "The functionals agree on the sign at 300 °C, where they differ by up to 0.63 eV, or 32% of its mean size."}}, "decomposition_in_the_gas": {"method": "Single points in Gaussian bases in our DFT code, on PBE0-D3(BJ) structures, for the single steps that a search with the learned potential OrbMol-v2 found likeliest. Saddles have transition-state theory's rates, and bonds that break without one a ceiling, from rejoining at every collision. The rates are for 10 Pa of the vapour in 100 Pa of N2, and are forward ones alone, so less is lost where the products rejoin. Surfaces, chains and routes of several steps aren't counted, and can be far faster. Against 5 measured rates of silanes' and aluminium alkyls' eliminations at high pressure, the rates were off by a mean factor of 18.1 in ωB97M-V, 19.8 in PBE0-D3(BJ) and 86.0 in r²SCAN-D4. As free-energy barriers, in ωB97M-V, 8 differences between them of over 0.2 eV (0.68 on average) were 29% off, and 100% had the right sign. So ωB97M-V missed our pass mark (tenfold, with differences under 50% off and 85% right in sign). No transition metal's rate was checked, nor the slowing at low pressure. These rates aren't in the simulation.", "[RuCl2(CO)3]2": {"fastest_at_400_°C": "Ru2Cl4(CO)6 → Ru2Cl4(CO)5 + CO", "doubts": ["Some of these results are doubtful; see the notes after them."], "log10 of a ceiling on the calculated channels' forward rate per second at 200, 300 and 400 °C": {"ωB97M-V": [6.9, 6.8, 6.8], "PBE0-D3(BJ)": [6.9, 6.8, 6.4], "r²SCAN-D4": [6.8, 6.8, 6.2], "ωB97M(2)": [6.9, 6.8, 6.8], "CCSD(T)": [6.9, 6.8, 6.8]}, "note": "The rate also counts the bridged molecule's own channels, which fade as it splits, so it can fall with temperature.", "notes_on_the_results": {"doubts": ["The splitting of Ru2Cl4(CO)6 isn't counted as decomposition. In ωB97M-V, under 0.1% of the formula units in 10 Pa are single RuCl2(CO)3 at 100 °C, and 6.03% at 400 °C. The total lacks their reactions with each other, and the oligomers' own channels, but for a neutral ligand's loss."]}}, "N2O": {"fastest_at_400_°C": "N2O → N2 + O", "doubts": ["Some of these results are doubtful; see the notes after them."], "log10 of a ceiling on the calculated channels' forward rate per second at 200, 300 and 400 °C": {"ωB97M-V": [-8.2, -5.2, -3.2], "PBE0-D3(BJ)": [-12.3, -8.5, -5.9], "r²SCAN-D4": [-14.2, -10.2, -7.3], "ωB97M(2)": [-8.5, -5.5, -3.4], "CCSD(T)": [-7.4, -4.6, -2.6]}, "notes_on_the_results": {"doubts": ["The fastest channel, N2O → N2 + O, needs a change of spin, so its real rate may be lower by many powers of ten."]}}}}, "simulated_growth": {"about": "Simulated every 25 °C. Growth is the metal's atoms a nm² in the last cycle, and counts from 0.15. It's unlimited, as in chemical vapour deposition, if it's over 30 or if a dose of the precursor by itself still deposits over a quarter as much after 200 to 1,900 s of it, on the shared steps, which lack any traps or routes that this cycle's add. That deposit may then still be changing, by tenfold or more. What one reactant deposits otherwise is named at about that share, and etching is a net loss of the metal. Such rates assume an endless supply of gas. Self-limited growth needn't be saturated, since the cycle may clear the residues that stop a reactant by itself. A window is where growth is self-limited, the metal's share of the deposit is within 9 at.% of the film's, the precursor doesn't go on depositing with its residues, and no foreign solid is named. One is named only if it's favoured at the end of every dose (in unlimited growth, of the precursor's), among the elements and the incomplete set of compounds, nearly all binary, that were calculated. The face also has to hold over one atom a nm² of each of its foreign elements, even if only in whole ligands, so a solid may be favoured within a window too. Of several, the one that gains most for each of its atoms is named, though another may be more stable. All four functionals put every checked deposition from a halide, a carbonyl or RuO4 too far uphill, by about half of its enthalpy's mean size, so a lack of growth, or etching, may be false even where they agree.", "doubt": "The precursor's carbon has no sink in the model's main runs, so any that stays shuts the face, and limits the growth by assumption. A lack of deposition by the precursor alone, or a window's upper end, is therefore no sign that it's stable. In the other limit, if its carbon can also become graphite with no barrier, which may be too easy, the precursor alone first goes on depositing at 300 °C in rev-vdW-DF2. Only bare C atoms and chains become graphite, so any other fragments can jam the face, and delay that by over 100 K. RuCl3 (which is assumed to be as volatile as RuI3) leaves as fast as its vapour pressure in the model allows at 425 to 475 °C in rev-vdW-DF2; 375 to 550 °C in r²SCAN+rVV10; 425 to 525 °C in optB88-vdW. That rate is an upper bound, and the pressure can be several powers of ten off, so any etching, onset or end of growth there is unsure.", "rev-vdW-DF2": {"outcomes": {"50 to 500 °C": "no growth of Ru, with solid RuO2 favoured", "525 °C": "unlimited growth, with solid RuO2 favoured", "550 to 650 °C": "unlimited growth"}, "°C": [100, 150, 200, 250, 300, 350, 400], "Ru in a cycle": [0, 0, 0, 0, 0, 0, 0], "Ru from the precursor alone, with no sink for its carbon": [0, 0, 0, 0.019, 0.3, 2.7, 18], "Ru from the precursor alone, if its residues can form solids, and its carbon graphite, with no barrier": [0, 0, 0, 0.019, 0.3, 2.7, 18], "C left in broken ligands by its first dose": [0, 0, 0, 0, 0, 0, 0], "at_400_°C_where_the_cycles_give_no_growth": {"left_on_each_nm2": {"O*": 16, "N*": 5.5}}}, "r²SCAN+rVV10": {"outcomes": {"50 to 575 °C": "no growth of Ru, with solid RuO2 favoured", "600 °C": "etching, with solid RuO2 favoured", "625 to 650 °C": "unlimited growth, with solid RuO2 favoured"}, "°C": [100, 150, 200, 250, 300, 350, 400], "Ru in a cycle": [0, 0, 0, 0, 0, 0, 0], "Ru from the precursor alone, with no sink for its carbon": [0, 0, 0, 0, 0.011, 0.17, 1.4], "Ru from the precursor alone, if its residues can form solids, and its carbon graphite, with no barrier": [0, 0, 0, 0, 0.011, 0.17, 1.4], "C left in broken ligands by its first dose": [0, 0, 0, 0, 0, 0, 0], "at_400_°C_where_the_cycles_give_no_growth": {"left_on_each_nm2": {"O*": 16, "N*": 5.8}}}, "optB88-vdW": {"outcomes": {"50 to 475 °C": "no growth of Ru, with solid RuO2 favoured", "500 °C": "etching, with solid RuO2 favoured", "525 °C": "unlimited growth, with solid RuO2 favoured", "550 to 650 °C": "unlimited growth"}, "°C": [100, 150, 200, 250, 300, 350, 400], "Ru in a cycle": [0, 0, 0, 0, 0, 0, 0], "Ru from the precursor alone, with no sink for its carbon": [0, 0, 0, 0.0072, 0.14, 1.5, 12], "Ru from the precursor alone, if its residues can form solids, and its carbon graphite, with no barrier": [0, 0, 0, 0.0072, 0.14, 1.5, 12], "C left in broken ligands by its first dose": [0, 0, 0, 0, 0, 0, 0], "at_400_°C_where_the_cycles_give_no_growth": {"left_on_each_nm2": {"O*": 16, "N*": 5.4}}}, "RPBE": {"outcomes": {"50 to 325 °C": "no growth of Ru", "350 to 650 °C": "unlimited growth"}, "°C": [100, 150, 200, 250, 300, 350, 400], "Ru in a cycle": [0, 0, 0, 0.0063, 0.052, 0.23, 0.63], "Ru from the precursor alone, with no sink for its carbon": [0, 0, 0, 0, 0.038, 0.3, 1.9], "Ru from the precursor alone, if its residues can form solids, and its carbon graphite, with no barrier": [0, 0, 0, 0, 0.038, 0.3, 1.9], "still_changing_in_the_last_cycle": "350 to 375 °C", "C left in broken ligands by its first dose": [0, 0, 0, 0, 0, 0, 0], "at_325_°C_where_the_cycles_give_no_growth": {"left_on_each_nm2": {"N*": 4.8, "Cl*": 4.8, "O*": 2.8}, "most_limiting_step": "2 Cl* → Cl2(g), in the dose and purge of [RuCl2(CO)3]2. Its barrier on the bare face is 4.19 eV. Made ten times faster both ways, it raises the growth a few cycles later from 0.12 to 0.37, the most of 12 tried that pile up no residue. Over the last 20 of 200 more cycles the mean growth is 0.22 with that haste, and 0.097 without."}}, "rev-vdW-DF2, if every adsorbate crowds every other": {"50 to 75 °C": "no growth of Ru", "100 °C": "no growth of Ru, with solid RuO2 favoured", "125 to 150 °C": "no growth of Ru", "175 to 475 °C": "no growth of Ru, with solid RuO2 favoured", "500 °C": "unlimited growth, with solid RuO2 favoured", "525 to 650 °C": "unlimited growth"}, "rev-vdW-DF2, if a metal atom can join or leave the film with one halogen, as at a kink": {"50 to 500 °C": "no growth of Ru, with solid RuO2 favoured", "525 °C": "unlimited growth, with solid RuO2 favoured", "550 to 650 °C": "unlimited growth"}}, "one_simulated_cycle": {"about": "Cycle 86 of rev-vdW-DF2's simulation at 400 °C, on each nm². Only the largest amounts are given.", "doses": [{"dose": "[RuCl2(CO)3]2", "gases_given_off_less_taken_up": {"O2(g)": 0.031}, "left_after_its_purge": {"O*": 16, "N*": 5.5}}, {"dose": "N2O", "gases_given_off_less_taken_up": {"N2O(g)": -0.34, "N2(g)": 0.32, "O2(g)": 0.12, "NO(g)": 0.028}, "left_after_its_purge": {"O*": 16, "N*": 5.5}}]}, "simulated_window_up_to_400_°C": {"rev-vdW-DF2": "none", "r²SCAN+rVV10": "none", "optB88-vdW": "none", "RPBE": "none", "agreement": "No functional has one.", "rev-vdW-DF2, if every adsorbate crowds every other": "none", "rev-vdW-DF2, if a metal atom can join or leave the film with one halogen, as at a kink": "none"}}